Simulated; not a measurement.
{"film": "amorphous In–Ga–Zn oxide (In:Ga:Zn = 2:1:2)", "defect": "two H in an oxygen vacancy", "method": "Plane-wave PAW DFT in VASP 6.6.1, with the potentials In_d, Ga_d_GW, Zn, O and H, at 450 eV, in a periodic amorphous cell of about 72 metal atoms, made self-consistent at the one k-point (¼, ¼, ¼). Each run begins with a rough one in PBEsol, which in a charged cell gives a BRMIX warning, as it starts from neutral atoms. Every run is a single point at a structure that r²SCAN relaxed in our DFT code, in a cell that a learned potential had quenched. A defect's structure is a minimum from a search about one site. It needn't be the lowest there, nor its charge the stable one. The cell has one defect for about 100 O, and a uniform background cancels any charge. Its O are matched to the perfect film's by the least movement, which also names any vacant site, and a distance from the defect is from the nearest of that site and its H. r²SCAN and LAK are meta-GGAs, and HSE06 is a screened hybrid. A quadrupole coupling, as NMR sees it, is C_Q = eQV_zz/h, where V_zz is the largest principal value in size of the electric field gradient at the nucleus, with the atoms at rest and no spin. η is that tensor's asymmetry, from 0 to 1, and near 1 the sign of C_Q means little. Q is 2.85783 for ²H, −25.58 for ¹⁷O, 772 for ¹¹⁵In, 107 for ⁷¹Ga and 122 for ⁶⁷Zn, in mb (Pyykkö, Mol. Phys. 116, 1328, 2018), the last good to 8%. The cores are frozen, so their polarisation is left out. The atoms described are any H, any hydroxyl's O, the nearest metal to any H on metal and, where electrons are trapped, the nearby metal or pair of metals whose spheres gain most s electrons in r²SCAN. Beside an H, those must also match the metals that hold the electrons in our DFT code. If that leaves no O or no metal, the most changed one is added, which is that within 4 Å whose 1s level the defect moves most, up or down. In, Ga and Zn count as bonded to O within 2.65, 2.35 and 2.5 Å, and to H within 2.45, 2.2 and 2.25, and H to O within 1.3.", "film's_making": "The film is modelled by 7 cubic, periodic and stoichiometric cells of 161 atoms, with no surface and no hydrogen of their own. A learned potential cooled each from a melt, at 10 K/ps from 1,900 to 700 K, at no pressure. 1 more of this film's cells was dropped for beginning to crystallise. r²SCAN relaxed the cells to zero pressure, though a cube keeps a shear stress of about 1 GPa, and aged them: it put a vacancy (neutral, and +2) or a proton at each O, or a hydride beside each metal atom, relaxed, undid that and relaxed again, and kept any form that was over 0.04 eV lower with no O–O or metal–metal bond. A wider search can still find lower ones. A sputtered or ALD film isn't made so, and its structure may differ.", "known_errors": "Against PySCF's r²SCAN with all electrons in 11 small molecules, the gradients at In, Ga and Zn were on average 10 to 12% too small with the usual potentials, and 2 to 4% with semicore ones, which free the next s and p shells. With either they were about 4% too small at O, and 3% too large at H. In four cells of amorphous InGaZnO₄, semicore potentials raised In's by 10%, Ga's by 9% and Zn's by 4%. No value here is corrected for that. In five defects' cells with the usual potentials, a cutoff of 600 eV or four k-points moved an element's in r²SCAN by under 1% on average. No larger cell was tried, and no second code has repeated a film.", "lab_check": "Against seven measured couplings of Zn, Ga and O in crystalline oxides and hydroxides, r²SCAN's median miss was 20%, which misses our bar of 15%, LAK's 20% and HSE06's 18%. r²SCAN's were 20 to 26% too small at three Ga, 43% at the one Zn, and up to 17% too large at three O. With semicore potentials, which we tried afterwards, its median miss was 18%. We found none at In or H, or in a film.", "series": "Quadrupole couplings: pairs of H in oxygen vacancies in amorphous In–Ga–Zn oxide (In:Ga:Zn = 2:1:2)", "cell": {"name": "cell 6, site 87", "atoms_with_no_defect": "In28 Ga14 Zn28 O91", "side_Å": 12.82, "film's_density_g/cm³": 6.03}, "charge": "+2", "hydrogen_is": "one H on metal and a hydroxyl", "metals_about_the_vacant_site_in_the_perfect_film": "In3Zn", "atoms_within_4_Å_of_the_defect_or_described_below,_by_their_numbers_in_this_cell,_xyz_in_Å": "the vacant site: -0.22 -0.25 0.08; H 160: 0.00 0.00 0.00; H 161: 1.67 -0.34 2.62; O 79: 2.03 -0.88 1.90; Zn 46: -0.63 1.23 1.21; In 0: 1.28 -0.12 -1.38; O 108: 1.36 1.34 3.93; In 12: -2.40 -0.56 -0.36; Zn 55: 3.46 0.24 1.13; In 3: 2.43 -2.79 2.69; O 156: -2.47 1.39 0.51; Ga 34: -0.32 0.74 4.39; Ga 33: 1.89 2.59 2.67; O 150: 3.41 1.99 1.94; O 89: 1.00 1.82 -2.23; O 128: -1.91 -2.07 -1.71; O 93: -2.53 -1.96 1.18; O 152: 0.54 2.71 1.39; O 94: -2.15 0.82 -2.29; O 83: 0.38 -0.48 5.59; O 76: -1.43 0.67 2.94; O 138: -0.86 -2.26 3.32; Zn 50: 2.42 0.91 5.57; O 99: 1.71 -3.04 4.58; O 141: 0.38 -0.80 -3.23; O 88: 3.23 0.72 -0.76; O 101: 4.41 -2.33 3.47; O 137: 2.55 -1.83 -1.58; Ga 35: -0.84 2.09 -2.72; Zn 47: -0.10 -2.22 5.05; O 120: -1.00 3.27 -1.31; O 95: 3.61 -0.63 5.74; Zn 58: 4.99 -0.62 4.30; O 106: 5.28 -0.22 1.50; In 14: -1.20 -3.52 1.79; Zn 69: -0.75 -3.58 -1.83", "nuclei": [{"nucleus": "²H of atom 160", "is": "an H on metal", "neighbours_(and_how_many_O_each_metal_has)": "Zn at 1.84 Å (3 O), In at 1.89 Å (4 O); nearest O at 2.88 and 2.92 Å", "C_Q_MHz": {"r²SCAN": 0.051, "LAK": 0.053, "HSE06": 0.053}, "η": {"r²SCAN": 0.28, "LAK": 0.28, "HSE06": 0.29}}, {"nucleus": "²H of atom 161", "is": "a hydroxyl's H", "neighbours_(and_how_many_O_each_metal_has)": "nearest O at 0.974 and 2.15 Å; its O has Zn at 1.97 Å (4 O), In at 2.10 Å (5 O)", "C_Q_MHz": {"r²SCAN": 0.274, "LAK": 0.274, "HSE06": 0.275}, "η": {"r²SCAN": 0.07, "LAK": 0.07, "HSE06": 0.07}}, {"nucleus": "¹⁷O of atom 79", "is": "a hydroxyl's O", "neighbours_(and_how_many_O_each_metal_has)": "Zn at 1.97 Å (4 O), In at 2.10 Å (5 O); H at 0.974 Å", "from_the_defect_Å": 0.97, "in_the_perfect_film": "Zn at 1.93 Å (4 O), In at 2.04 Å (5 O), In at 2.20 Å (6 O)", "moved_from_there_Å": 0.68, "in_the_perfect_film_in_r²SCAN": {"C_Q_MHz": 5.64, "η": 0.52}, "C_Q_MHz": {"r²SCAN": 6.36, "LAK": -6.4, "HSE06": 6.47}, "η": {"r²SCAN": 0.94, "LAK": 0.94, "HSE06": 0.92}}, {"nucleus": "⁶⁷Zn of atom 46", "is": "the nearest metal to an H on metal", "neighbours": "O at 1.90, 1.97 and 1.99 Å; H at 1.84 Å; nearest metal In at 2.97 Å", "from_the_defect_Å": 1.84, "in_the_perfect_film": "O at 1.93, 1.97, 2.01 and 2.02 Å; nearest metal In at 2.92 Å", "moved_from_there_Å": 0.17, "in_the_perfect_film_in_r²SCAN": {"C_Q_MHz": 16.5, "η": 0.73}, "C_Q_MHz": {"r²SCAN": -23.2, "LAK": -23.4, "HSE06": -24.1}, "η": {"r²SCAN": 0.86, "LAK": 0.86, "HSE06": 0.82}}], "other_atoms_within_4_Å": {"columns": "the atom (and its neighbours), its distance from the defect in Å, C_Q in MHz in the perfect film in r²SCAN, the same here in r²SCAN, LAK and HSE06, and η here in r²SCAN", "rows": ["In 0 (4 O and 1 H, was 5 O) 1.89 -54 -111 -110 -118 0.52", "O 108 (Ga2Zn) 2.15 4.75 3.65 3.33 3.85 0.55", "In 12 (5 O, was 6 O) 2.25 93 190 191 205 0.87", "Zn 55 (4 O) 2.40 -15.8 4.7 4.9 -4.7 0.92", "In 3 (5 O) 2.57 248 -192 -191 -205 0.40", "O 156 (In3Zn) 2.82 -2.43 -3.30 -3.12 -3.53 0.36", "Ga 34 (4 O, was 5 O) 2.88 -21.7 22.2 22.2 22.9 0.83", "Ga 33 (4 O) 2.94 10.4 -10.5 -10.4 -10.9 0.31", "O 150 (InGaZn) 2.98 4.67 4.36 4.02 4.60 0.83", "O 89 (In2Ga) 3.04 -2.80 2.51 2.30 2.68 0.88", "O 128 (In2Zn) 3.06 2.85 3.95 3.56 4.19 0.56", "O 93 (In3) 3.08 2.95 -3.59 -3.29 -3.82 0.93", "O 152 (GaZn2, was InGaZn2) 3.09 -2.19 -2.28 -2.16 -2.42 0.91", "O 94 (In3Ga) 3.24 -4.46 -4.38 -4.20 -4.52 0.70", "O 83 (Ga2Zn2) 3.24 3.15 4.15 3.93 4.25 0.81", "O 76 (In2GaZn) 3.25 3.64 -2.78 -2.61 -2.92 0.92", "O 138 (In2Zn, was In2GaZn) 3.25 -1.97 -3.70 -3.41 -3.88 0.92", "Zn 50 (5 O) 3.29 14.9 11.9 12.1 12.2 0.52", "O 99 (InZn3) 3.34 2.87 2.76 2.58 2.91 0.80", "O 141 (In2GaZn) 3.35 -3.58 -3.73 -3.57 -3.90 0.52", "O 88 (In2Zn2) 3.40 1.64 1.10 1.09 1.19 0.88", "O 101 (InZn3) 3.49 1.73 -1.71 -1.62 -1.76 0.83", "O 137 (In3Zn) 3.51 -2.40 -2.47 -2.21 -2.74 0.24", "Ga 35 (4 O) 3.53 -14.1 -15.7 -15.8 -16.5 0.90", "Zn 47 (4 O) 3.55 -18.7 -18.8 19.1 -19.6 0.99", "O 120 (In2Ga) 3.66 4.79 5.03 4.68 5.29 0.43", "O 95 (Zn4) 3.68 -1.46 -1.59 -1.58 -1.60 0.78", "Zn 58 (4 O) 3.73 18.5 15.7 16.1 16.0 0.68", "O 106 (InZn2, was In2Zn2) 3.78 4.01 -3.49 -3.27 -3.69 0.93", "In 14 (5 O, was 6 O) 3.82 -143 -337 -333 -357 0.92", "Zn 69 (4 O) 3.87 -25.7 -21.0 21.3 -21.8 0.97"]}, "run_times": ["r²SCAN ground state, with core levels and field gradients, in VASP, 2 runs (161 to 162 atoms): 481 to 545 s each on 16 vCPUs (AMD EPYC, Intel Xeon).", "LAK ground state, with core levels and field gradients, in VASP (162 atoms): 1,095 s on 16 vCPUs (AMD EPYC).", "HSE06 ground state, with core levels and field gradients, in VASP (162 atoms): 2,377 s on 16 vCPUs (AMD EPYC)."]}